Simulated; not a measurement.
{"formula": "La4GeAs2Te", "space_group": "P2/m", "property": "band gap", "method": {"name": "HSE06, without phonons or spin–orbit coupling, but for the values that name the coupling", "program": "dft", "known_error": "In our tests HSE06 closed several narrow gaps, of up to 0.3 eV, and an optical one of 0.75 eV. A zero can also be false where the real crystal has a lower symmetry."}, "notes": ["The calculation keeps the crystal's symmetry, so it could miss a gap that needs orbitals or charges to order, or atoms to pair."], "values": {"band_gap_eV": 0.0, "band_gap_with_spin_orbit_eV": 0.0}, "structure": {"cell": {"a": 7.68, "b": 4.415, "c": 7.69, "beta": 109.18}, "sites": [["La", "2m", 0.264, 0, 0.7663], ["La", "2n", 0.2563, 0.5, 0.2438], ["Ge", "1a", 0, 0, 0], ["As", "1e", 0.5, 0.5, 0], ["As", "1g", 0.5, 0, 0.5], ["Te", "1f", 0, 0.5, 0.5]], "relaxed_in": "r²SCAN+rVV10", "starting_structure": "a calculated one from the Alexandria database"}, "ground_state": {"method": "r²SCAN+rVV10", "program": "dft", "energy_above_hull_meV_per_atom": 28, "band_gap_eV": 0.0, "band_gap_with_spin_orbit_eV": 0.0, "magnetic_order": "none"}, "notes_on_the_results": {"notes": ["When HSE06 is made self-consistent with spin–orbit coupling, any gap is still under 0.05 eV."]}, "run_times": {"this_property": ["HSE06 single point with band energies (8 atoms, 54 k-points, bands at 12 k-points): 33 s on 16 vCPUs (AMD EPYC).", "HSE06+SOC single point with band energies (8 atoms, 54 k-points, bands at 1 k-point): 96 s on 32 vCPUs (AMD EPYC).", "Together these used 60 vCPU-minutes."]}}